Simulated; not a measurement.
{"material": "amorphous SiO₂/largely crystalline HfO₂ with an oxide layer of 75% Mg and 25% Ga", "family": "dipole layers between amorphous silica and largely crystalline hafnia", "design": {"dopant": "Ga", "codopant": "Mg", "share": 75}, "added_cations_1e14_per_cm2": {"Ga": 1.81, "Mg": 5.44}, "method": "Learned potentials made this structure. NEP89 quenched the two films, and PET-MAD relaxed them, and then, with every mass set to 25 u, melted the middle of the stack at 5000 K, held it at 3200 K for 4.5 ps, cooled it to 1400 K in 9 ps and then to 100 K, and relaxed it. r²SCAN at 500 eV (PAW, Γ point, dipole correction) then relaxed it for up to 12 steps, towards 0.12 eV/Å. Atoms tagged 0 stayed where the potentials put them, and those tagged 2 moved as one body. The undoped stacks' and crystalline oxides' values were calculated beforehand in the DFT code, with the same PAW files. A threshold shift is the vacuum step of a blank, which is the same stack with a layer of HfO₂, less this stack's.", "check_against_measurements": "This method missed its check: for six elements, differences between mean shifts were 0.32 V off, where 0.25 was allowed and predicting no change gives 0.44. That supports a large change's direction, and not its size. The other quantities are unchecked. No measured shift was compared for Ga.", "limits": "There is no silicon channel, gate metal or fixed charge, and the layer was put at the interface by hand. The potentials have no explicit long-range electrostatics. PET-MAD's energies favour large dipoles more than r²SCAN's do, so it probably exaggerates differences between layers. The slab's free faces can set its gap. The melt's height is fixed by an assumed volume for each oxide, which the added thickness mostly repeats.", "note": "This is one small glass. Its step scatters from glass to glass by 0.6 to 1.2 V, depending on the layer, so only the mean of many is a prediction. A state's shares are as the DFT code divides it among the atoms, and another division would give other shares.", "zero_of_the_shifts": "The blank only adds HfO₂ to HfO₂, which should shift nothing, yet its vacuum step lies 0.26 ± 0.05 V from that of the stack with no layer, for an unknown cause. So the zero of these shifts is unsure by about that much, and those from the blank were mostly more negative than the measured ones. This layer's mean shift is negative from the blank and positive from the stack with no layer, so the calculation doesn't show which way it moves a threshold.", "threshold_shift_of_all_cells_V": {"mean": -0.257, "standard_error": 0.077, "cells": 128, "mean_from_the_stack_with_no_layer": 0.007}, "r2SCAN": {"vacuum_step_hafnia_less_silica_eV": -2.37, "slab_gap_eV": 3.532, "highest_filled_state_shares": {"O": 0.94, "Si": 0.02, "Hf": 0.01, "Mg": 0.02, "Ga": 0.02}, "lowest_empty_state_shares": {"O": 0.39, "Si": 0.0, "Hf": 0.61, "Mg": 0.0, "Ga": 0.0}, "threshold_shift_V": 0.975, "largest_force_left_eV_per_angstrom": 0.064, "dopants": {"Ga": {"effective_coordination_number": 3.88, "oxygen_bond_angstrom": 1.849, "share_of_its_oxygens_on_Si": 0.75, "share_of_its_oxygens_on_Hf": 0.25}, "Mg": {"effective_coordination_number": 4.05, "oxygen_bond_angstrom": 2.005, "share_of_its_oxygens_on_Si": 0.32, "share_of_its_oxygens_on_Hf": 0.74}}, "Si_O_Si_bridges": 41, "oxygens_on_one_Si": 14, "O_O_bonds": 0}, "structure_from_the_learned_potentials": {"cell_angstrom": [10.5, 10.5, 28.0], "elements": "O O Si O Si O O O O O Si Si O O O O O O O Si O O Si O O O O O Si O O O O Si O Si O Si O O Si O O O Si O O O Si O Si Si Si Si Si O O O O O O O O O Si Si Si Si O Si O Si O O O Hf O O O O O O O Hf Hf O O O O O Hf Hf O O O O O O Hf Hf O O Hf O Hf O O Hf Hf O Hf Hf O O Hf O Hf O O Hf O O O O O O Hf O Hf O O Hf O O O Hf O Hf Hf O O Hf Hf O Mg O O O Mg Mg O Ga Mg O O O Mg Mg O Ga O", "tags": "11101100100001111100010011001010101110101001101101000000001100000111111121221212111222211121221111211111122112211222122221212222112211121122211211111111111111111", "positions_angstrom": [[2.406, 3.337, 11.84], [10.393, 4.716, 9.581], [2.227, 0.528, 9.394], [2.556, 7.418, 8.61], [1.563, 1.968, 11.8], [0.171, 2.397, 12.462], [2.048, 0.667, 7.783], [3.734, 3.728, 5.85], [1.668, 9.547, 9.743], [0.396, 8.59, 7.566], [4.088, 7.032, 8.26], [5.14, 9.681, 6.731], [4.251, 5.845, 7.172], [2.11, 0.646, 12.602], [4.692, 1.552, 12.35], [6.928, 4.112, 12.304], [0.183, 7.335, 9.825], [0.86, 6.051, 11.965], [7.866, 5.01, 7.46], [4.957, 4.532, 6.534], [5.914, 10.472, 7.932], [8.205, 0.016, 9.197], [1.022, 4.642, 8.423], [4.654, 8.32, 7.47], [6.273, 1.522, 10.212], [6.373, 8.855, 10.064], [7.579, 8.41, 7.761], [7.849, 2.363, 8.2], [9.358, 1.455, 12.291], [9.134, 9.117, 5.689], [9.817, 10.394, 12.37], [1.551, 3.405, 7.511], [7.185, 4.393, 9.791], [1.189, 8.236, 8.914], [8.475, 1.794, 13.564], [10.371, 5.966, 10.684], [4.734, 10.249, 14.15], [7.139, 3.821, 8.28], [3.674, 5.582, 11.606], [9.204, 5.132, 5.318], [3.174, 4.322, 10.772], [6.347, 9.361, 5.655], [3.873, 10.435, 6.058], [2.357, 4.791, 9.423], [4.811, 1.376, 14.004], [7.524, 7.031, 5.574], [6.58, 6.55, 11.43], [1.343, 1.604, 10.205], [2.306, 0.413, 6.2], [3.749, 0.715, 10.029], [7.704, 5.474, 5.912], [7.001, 9.549, 8.756], [0.225, 5.644, 5.705], [2.143, 3.384, 5.97], [7.676, 8.526, 6.136], [5.615, 3.677, 7.751], [6.231, 4.824, 5.505], [2.024, 1.841, 5.466], [4.961, 6.727, 9.532], [8.746, 1.913, 10.849], [0.423, 7.21, 5.249], [0.58, 5.734, 7.299], [1.295, 9.807, 5.534], [1.266, 4.502, 5.14], [0.193, 8.676, 5.974], [5.571, 7.604, 10.769], [7.387, 5.172, 11.208], [7.792, 1.514, 9.629], [8.92, 5.737, 11.355], [9.155, 4.299, 15.808], [4.387, 3.323, 10.302], [4.787, 1.824, 10.722], [9.116, 6.907, 21.025], [2.304, 5.987, 14.268], [7.367, 9.66, 22.798], [5.619, 8.371, 22.419], [3.95, 0.348, 19.158], [2.121, 4.387, 20.835], [3.894, 8.268, 19.217], [3.87, 1.977, 22.857], [3.692, 2.042, 15.021], [9.021, 5.429, 17.071], [4.508, 8.196, 11.79], [9.123, 3.128, 22.423], [0.368, 0.543, 21.324], [5.624, 4.379, 20.838], [0.372, 1.977, 22.852], [5.648, 0.361, 17.014], [0.339, 10.48, 18.946], [9.168, 2.884, 16.722], [9.117, 8.372, 22.417], [8.916, 9.536, 18.74], [3.864, 9.661, 22.793], [7.368, 7.22, 22.845], [0.284, 2.874, 18.784], [2.303, 0.407, 17.227], [3.882, 5.53, 19.206], [7.43, 5.53, 19.16], [7.368, 5.788, 21.318], [7.261, 1.656, 17.394], [7.266, 0.352, 19.123], [0.328, 5.501, 19.162], [5.478, 9.502, 18.67], [1.867, 2.862, 16.767], [2.289, 9.584, 18.75], [3.866, 7.222, 22.844], [3.868, 4.417, 22.79], [1.99, 4.071, 18.649], [0.448, 1.306, 17.032], [0.364, 9.663, 22.789], [3.867, 5.79, 21.318], [7.398, 6.928, 17.309], [5.626, 5.829, 17.301], [7.372, 1.975, 22.86], [3.869, 0.543, 21.331], [0.37, 4.418, 22.786], [3.706, 6.903, 17.701], [5.622, 9.63, 20.84], [2.119, 6.91, 21.021], [5.623, 3.126, 22.425], [2.121, 1.658, 21.036], [8.875, 0.275, 17.123], [5.618, 6.904, 21.028], [1.92, 7.994, 17.638], [2.116, 9.633, 20.835], [9.121, 4.382, 20.835], [2.121, 3.129, 22.421], [5.622, 1.654, 21.043], [3.856, 1.797, 17.018], [3.753, 3.084, 18.628], [9.119, 1.658, 21.039], [7.37, 0.54, 21.332], [7.469, 2.998, 18.865], [7.188, 8.301, 18.756], [7.42, 8.27, 15.84], [2.117, 8.374, 22.414], [0.305, 0.177, 15.383], [5.634, 4.295, 18.661], [0.368, 5.792, 21.313], [7.373, 4.416, 22.793], [9.112, 9.633, 20.838], [9.165, 4.148, 18.789], [0.716, 9.71, 13.574], [0.369, 7.222, 22.84], [0.351, 6.302, 13.864], [0.02, 4.694, 15.082], [2.158, 8.488, 12.928], [10.282, 8.122, 14.401], [3.642, 9.75, 12.47], [9.271, 9.078, 15.749], [2.188, 5.453, 17.163], [7.307, 3.16, 13.74], [0.46, 6.675, 17.525], [5.683, 2.928, 17.123], [6.168, 2.008, 14.581], [9.487, 8.03, 17.565], [1.991, 4.446, 15.374], [5.754, 9.32, 15.497], [7.803, 4.408, 15.007], [2.691, 6.713, 12.614], [4.939, 8.353, 16.978]]}, "structure_after_r2SCAN": {"cell_angstrom": [10.5, 10.5, 28.0], "elements": "O O Si O Si O O O O O Si Si O O O O O O O Si O O Si O O O O O Si O O O O Si O Si O Si O O Si O O O Si O O O Si O Si Si Si Si Si O O O O O O O O O Si Si Si Si O Si O Si O O O Hf O O O O O O O Hf Hf O O O O O Hf Hf O O O O O O Hf Hf O O Hf O Hf O O Hf Hf O Hf Hf O O Hf O Hf O O Hf O O O O O O Hf O Hf O O Hf O O O Hf O Hf Hf O O Hf Hf O Mg O O O Mg Mg O Ga Mg O O O Mg Mg O Ga O", "tags": "11101100100001111100010011001010101110101001101101000000001100000111111121221212111222211121221111211111122112211222122221212222112211121122211211111111111111111", "positions_angstrom": [[2.326, 3.34, 11.795], [10.352, 4.676, 9.54], [2.188, 0.541, 9.386], [2.556, 7.418, 8.61], [1.461, 1.991, 11.739], [0.08, 2.394, 12.462], [2.048, 0.667, 7.783], [3.734, 3.728, 5.85], [1.671, 9.546, 9.762], [0.396, 8.59, 7.566], [4.088, 7.032, 8.26], [5.14, 9.681, 6.731], [4.251, 5.845, 7.172], [1.996, 0.647, 12.491], [4.751, 1.854, 12.305], [6.74, 4.092, 12.136], [0.151, 7.326, 9.792], [0.894, 5.983, 11.837], [7.866, 5.01, 7.46], [4.957, 4.532, 6.534], [5.914, 10.472, 7.932], [8.19, 0.011, 9.237], [1.022, 4.642, 8.423], [4.654, 8.32, 7.47], [6.235, 1.532, 10.169], [6.318, 8.87, 10.058], [7.579, 8.41, 7.761], [7.849, 2.363, 8.2], [9.254, 1.493, 12.169], [9.134, 9.117, 5.689], [9.692, 10.43, 12.124], [1.551, 3.405, 7.511], [7.172, 4.463, 9.746], [1.189, 8.236, 8.914], [8.245, 1.757, 13.366], [10.34, 5.933, 10.617], [4.498, 10.266, 13.748], [7.139, 3.821, 8.28], [3.694, 5.52, 11.622], [9.204, 5.132, 5.318], [3.13, 4.323, 10.745], [6.347, 9.361, 5.655], [3.873, 10.435, 6.058], [2.318, 4.853, 9.428], [4.6, 1.373, 13.862], [7.524, 7.031, 5.574], [6.607, 6.607, 11.436], [1.271, 1.635, 10.139], [2.306, 0.413, 6.2], [3.692, 0.691, 10.127], [7.704, 5.474, 5.912], [7.001, 9.549, 8.756], [0.225, 5.644, 5.705], [2.143, 3.384, 5.97], [7.676, 8.526, 6.136], [5.615, 3.677, 7.751], [6.231, 4.824, 5.505], [2.024, 1.841, 5.466], [4.962, 6.702, 9.527], [8.728, 2.048, 10.743], [0.423, 7.21, 5.249], [0.58, 5.734, 7.299], [1.295, 9.807, 5.534], [1.266, 4.502, 5.14], [0.193, 8.676, 5.974], [5.548, 7.596, 10.753], [7.353, 5.197, 11.17], [7.759, 1.52, 9.594], [8.911, 5.701, 11.36], [8.808, 4.398, 15.399], [4.276, 3.314, 10.158], [4.759, 1.879, 10.669], [8.554, 6.954, 20.556], [2.198, 6.089, 14.201], [6.804, 9.706, 22.329], [5.057, 8.417, 21.95], [3.392, 0.384, 18.679], [1.559, 4.434, 20.366], [3.338, 8.3, 18.699], [3.308, 2.024, 22.388], [3.416, 2.017, 14.755], [8.595, 5.515, 16.651], [4.414, 8.119, 11.754], [8.56, 3.175, 21.954], [-0.194, 0.59, 20.855], [5.062, 4.425, 20.369], [-0.19, 2.024, 22.383], [5.09, 0.333, 16.589], [-0.224, 10.539, 18.505], [8.906, 2.983, 16.267], [8.555, 8.418, 21.948], [8.343, 9.62, 18.271], [3.302, 9.708, 22.324], [6.806, 7.266, 22.376], [-0.223, 2.908, 18.434], [1.742, 0.393, 16.796], [3.348, 5.598, 18.736], [6.9, 5.569, 18.703], [6.806, 5.835, 20.85], [6.64, 1.678, 16.756], [6.69, 0.392, 18.662], [-0.209, 5.557, 18.732], [4.95, 9.508, 18.208], [1.417, 2.862, 16.392], [1.72, 9.576, 18.279], [3.303, 7.268, 22.376], [3.306, 4.463, 22.322], [1.458, 4.109, 18.249], [-0.102, 1.362, 16.64], [-0.198, 9.709, 22.32], [3.304, 5.837, 20.85], [6.874, 6.927, 16.869], [5.114, 5.812, 16.83], [6.81, 2.022, 22.391], [3.307, 0.59, 20.862], [-0.192, 4.464, 22.317], [3.162, 6.909, 17.178], [5.06, 9.676, 20.371], [1.557, 6.956, 20.552], [5.06, 3.172, 21.956], [1.559, 1.704, 20.568], [8.326, 0.353, 16.642], [5.056, 6.95, 20.559], [1.379, 8.016, 17.132], [1.554, 9.68, 20.366], [8.558, 4.429, 20.366], [1.559, 3.176, 21.952], [5.059, 1.701, 20.574], [3.288, 1.779, 16.776], [3.203, 3.11, 18.346], [8.557, 1.704, 20.57], [6.808, 0.587, 20.863], [6.978, 3.048, 18.236], [6.653, 8.334, 18.283], [7.008, 8.218, 15.368], [1.555, 8.42, 21.945], [-0.141, 0.212, 15.02], [5.103, 4.325, 18.212], [-0.195, 5.839, 20.844], [6.811, 4.462, 22.324], [8.55, 9.679, 20.369], [8.655, 4.162, 18.326], [0.531, 9.708, 13.359], [-0.193, 7.268, 22.372], [0.229, 6.426, 13.615], [-0.338, 4.827, 14.671], [1.988, 8.466, 12.75], [10.022, 8.152, 14.123], [3.411, 9.713, 12.13], [8.819, 9.104, 15.309], [1.631, 5.462, 16.772], [7.015, 3.058, 13.523], [-0.092, 6.713, 17.083], [5.037, 2.941, 16.761], [6.019, 1.857, 14.605], [8.984, 8.109, 17.162], [1.62, 4.426, 15.026], [5.345, 9.176, 15.035], [7.387, 4.41, 14.714], [2.683, 6.724, 12.519], [4.5, 8.302, 16.516]]}, "run_times": ["melt and quench of 2 cells with the learned potential PET-MAD, 64 runs (161 atoms): 2,047 to 5,762 s each on 4 vCPUs (AMD EPYC, Intel Xeon).", "r²SCAN relaxation, 128 runs (161 atoms): 95 to 1,109 s each on 16 vCPUs (AMD EPYC, Intel Xeon).", "HSE06 single point, 4 runs (161 atoms): 437 to 727 s each on 16 vCPUs (AMD EPYC, Intel Xeon)."]}